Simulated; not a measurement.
{"material": "amorphous In₇₈Ga₁₇Sn₅ oxide", "family": "amorphous oxide semiconductors", "design": {"base": "In", "second": "Sn", "second_percent": 5, "third": "Ga", "third_percent": 17, "fourth": null, "fourth_percent": 0}, "nominal_atomic_percent": {"Ga": 6.73, "In": 30.89, "O": 60.4, "Sn": 1.98}, "method": "The learned potential PET-MAD-S 1.6 cooled 6 melts of about 101 atoms (starting temperature 2900 to 3700 K) at 64 to 250 K/ps, with its pressure corrected to DFT's, to 45% of their starting temperature, and then to 300 K in a few ps. r²SCAN+rVV10 then relaxed each glass's atoms and volume at 0 K. Springs kept the hot anions from pairing. So fast a quench leaves more disorder than a real glass has, and the composition may really crystallise or unmix. VASP then calculated the cells in r²SCAN+rVV10 at one k-point, without spin. A cell counts as relaxed if no force is over 0.15 eV/Å. A learned potential proposes how the ions follow a strain or a field, and directions in which it slides are pinned. That can leave one cell's modulus a fifth too high. The moduli are Voigt's averages, an upper bound. Neighbours are counted within 1.32 times the cation's usual distance to its three nearest anions, and their means are over the cations. The mean bond length averages each kind of bond's median. The formation energy is from the elements' crystals and molecules, whose runs had their own cutoff and k-meshes, with no correction. The electrons' responses are plain r²SCAN's. ε∞ is from our DFT code, by perturbation theory on a 3×3×3 mesh, with the cells as VASP had relaxed them. The ions' part of κ is VASP's, with Born charges from a finite field at one k-point. The spectrum is VASP's, of independent electrons on a 3×3×3 mesh, with the empty bands raised by HSE06's shift. Tauc's line is fitted where α is 30,000 to 200,000 per cm, and no gap is given where it ends well below the cells' lowest transitions. The index is at 633 nm, from our DFT code's ε∞, with that spectrum's dispersion.", "check_against_measurements": {"summary": "Against measurements on dense films and bulk glasses of oxides and oxynitrides, this method's mean error, and its root-mean-square error in a change, were: density 1% low and 5% (45 cases); Young's modulus 18% low and 21% (29 cases); index 1% high and 3% (34 cases); dielectric constant κ 3% low and 37% (76 cases); Tauc gap 13% low and 23% (31 cases, and 1 with no value). Over amorphous materials of all sorts, they were 1% high and 2% for 50 bond lengths, and 1% high and 13% for 53 coordination numbers. No formation energy or thermal conductivity was compared. Those cases had ε∞ from VASP's finite field at one k-point, so the index and κ with our DFT code's ε∞ haven't been compared with measurements.", "properties": {"density": {"bar": "met", "least_change_taken_as_resolved": "12%"}, "Young's modulus": {"bar": "missed, with an error in a change of 21% (23% among films), against a bar of 11% and 64% for predicting no change", "least_change_taken_as_resolved": "26%"}, "refractive index": {"bar": "missed, with an error in a change of 4.1% among films, against a bar of 3.5% and 19% for predicting no change", "least_change_taken_as_resolved": "7%"}, "dielectric constant κ": {"bar": "missed, with an error in a change of 37% (45% among films), against a bar of 15% and 90% for predicting no change", "least_change_taken_as_resolved": "57%"}, "mean bond length": {"bar": "missed, with an error in a change of 2.7% among films, against a bar of 2% and 22% for predicting no change", "least_change_taken_as_resolved": "4%"}, "mean coordination number": {"bar": "missed, with an error in a change of 13% (15% among films), against a bar of 10% and 69% for predicting no change", "least_change_taken_as_resolved": "17%"}}}, "density_g_per_cm3": {"mean": 6.675, "standard_error": 0.029, "cells": 6}, "youngs_modulus_gpa": {"mean": 109.382, "standard_error": 5.679, "cells": 6}, "refractive_index": {"mean": 2.161, "standard_error": 0.004, "cells": 4}, "static_dielectric_constant": {"mean": 15.246, "standard_error": 0.247, "cells": 4}, "mean_coordination": {"mean": 5.529, "standard_error": 0.048, "cells": 6}, "mean_bond_length_angstrom": {"mean": 2.123, "standard_error": 0.004, "cells": 6}, "formation_energy_ev_per_atom": {"mean": -1.817, "standard_error": 0.006, "cells": 6}, "reuss_lower_bound_on_youngs_modulus_gpa": 83.24, "neighbours": {"Ga": {"O": {"number": 4.732, "median_distance_angstrom": 1.914}}, "In": {"O": {"number": 5.679, "median_distance_angstrom": 2.164}}, "O": {"Ga": {"number": 0.53, "median_distance_angstrom": 1.914}, "In": {"number": 2.902, "median_distance_angstrom": 2.164}, "Sn": {"number": 0.194, "median_distance_angstrom": 2.076}}, "Sn": {"O": {"number": 5.917, "median_distance_angstrom": 2.076}}}, "notes_on_the_results": {"remarks": ["2 of the 6 melts showed Bragg peaks at first, and ended amorphous only when cooled again, faster.", "HSE06's highest filled and lowest empty levels at Γ, which may be a defect's, lie 2.34, 2.44, 2.30, 2.25 eV apart in the cells. It puts the six levels on each side of the gap 1.07 eV further apart, on average, than r²SCAN does.", "No Tauc gap is given, since the fitted line ends below the cells' lowest transitions.", "The cells' own indices are 2.163, 2.151, 2.157, 2.171, and those cells' mean density is 6.705 g/cm³."]}, "run_times": ["r²SCAN response to a field in our DFT code, 4 runs (101 atoms): 29 to 35 s each on one H100."]}